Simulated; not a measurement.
{"formula": "SrHfSi3O9", "space_group": "P-6c2", "property": "point defect", "of": {"defect": "interstitial H"}, "method": {"name": "HSE06 supercell at one k-point, with the atoms held where r²SCAN left them after a search in PBEsol, and corrected for its size", "program": "VASP 6.6.1, with our DFT code for the band gap and the permittivities, and pydefect 0.10.1 for the correction", "known_error": "Hydrogen's levels were 0.09 eV from measured ones on average in eight semiconductors, though in wide gaps it came out deep where a shallow state is also seen."}, "notes": ["Charges from +1 to −1 were calculated, in a supercell of 84 atoms whose images lie 10.0 Å apart. There, at one mean-value k-point, away from Γ, VASP relaxed twelve defect structures with PBEsol, and then, with r²SCAN, the best at each charge that the defect held. A relaxation stops, often at its first step in the second functional, once it is predicted to gain under 4 meV more in the first or 8 meV in the second, and that gain is counted. One that runs out of steps may have up to 50 meV left. The size correction (after Kumagai and Oba) uses a static permittivity of 8.3.", "VASP then ran HSE06 on three of the defect's structures and on the perfect cell, with the atoms held. Those are the states that were stable in r²SCAN or might become so, and the hybrid hasn't tested any other charge. The valence-band top is the perfect cell's highest level, moved by r²SCAN's step from its k-point to the true top, and the gap of 6.5 eV is HSE06's by our DFT code. These values leave out spin–orbit coupling, which hardly changes the ground state's gap.", "Only its likeliest places were calculated, so a lower one may have been missed. Only the nearest neighbours are listed, so longer bonds may be left out.", "The remaining notes are on the crystal's structure and ground state.", "The gap in r²SCAN is typically 20 to 30% too narrow, by our tests."], "caution": "Some of these results are doubtful; see the notes after them.", "structure": {"cell": {"a": 6.622, "c": 10.036}, "sites": [["Sr", "2a", 0, 0, 0], ["Hf", "2c", "1/3", "2/3", 0], ["Si", "6k", 0.4333, 0.052, 0.25], ["O", "6k", 0.419, 0.2912, 0.25], ["O", "12l", 0.0877, 0.394, 0.1157]], "relaxed_in": "r²SCAN", "starting_structure": "a guess, made by putting other elements into another crystal's structure, and relaxing or resizing it with learned potentials"}, "values": {"host_band_gap_eV": 6.54, "stable_charges": [1, -1], "transition_levels": [{"charges": "+1/-1", "above_valence_band_eV": 4.32, "below_conduction_band_eV": 2.23}]}, "ground_state": {"method": "r²SCAN", "program": "our DFT code", "energy_above_hull_meV_per_atom": 2, "magnetic_order": "none"}, "notes_on_the_results": {"notes": ["As the Fermi level rises through the gap, the defect's charge goes from +1 to −1. (+1/−1) lies 4.32 eV above the valence-band top and 2.23 eV below the conduction-band bottom. It takes more than one electron at once (negative U), and there the charge 0 lies 1.10 eV higher.", "Counting from the valence-band top, the study from r²SCAN's energies, in the same gap, has (+1/−1) at 4.24 eV.", "At a charge of +1, it has 1 O at 1.06 Å. At a charge of −1, it has 2 Sr at 2.28 Å, 3 O at 2.53 Å and 3 Si at 2.68 Å.", "HSE06 often makes so wide a gap too narrow, by a few tenths of an eV or, in the widest, by over 2 eV, so levels may lie further from one edge or both than is given, and one just inside the true gap may be missed."]}, "run_times": {"this_property": ["Our DFT code, r²SCAN single point (28 atoms, 48 k-points): 16 s on 4 vCPUs (Intel Xeon).", "Our DFT code, HSE06 single point with band energies (28 atoms, 18 k-points, bands at 1 k-point): 89 s on 16 vCPUs (Intel Xeon).", "Our DFT code, r²SCAN single point with band energies (28 atoms, 75 k-points, bands at 4 k-points): 23 s on 4 vCPUs (Intel Xeon).", "Our DFT code, r²SCAN DFPT Γ-point phonons, permittivity and Born charges with their ground state (28 atoms, 48 k-points, further k-points of its own for the field's response): 80 s on 16 vCPUs (AMD EPYC).", "pydefect, finite-size charge corrections, 14 runs: 2 to 4 s each on 4 vCPUs, summing to 41 s.", "Its runs, timed or not, include those on the perfect crystal, and the semilocal search for the defect's structures."]}}